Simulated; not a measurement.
{"material": "amorphous B₀.₇Ca₀.₃O₁.₃₅ on 4H-SiC", "family": "amorphous insulators on GaN and silicon carbide", "design": {"channel": "4H-SiC", "host": "B", "guest": "Ca", "share": 0.3, "nitrogen": 0}, "what": "one periodic stack of amorphous B₀.₇Ca₀.₃O₁.₃₅ and 4H-SiC(0001), with two interfaces", "formula": "Ca15B34C120H24O78Si120", "method": "Quenched from the melt with the learned potential PET-MAD, and partly relaxed in r²SCAN with the channel's inner planes held. The barriers use this stack's line-up, HSE06 edges for the channel, and dielectric-dependent PBE0 edges for the vibrating glass. The channel is two mirrored halves, whose backs are capped with hydrogen and face each other across a gap.", "check_against_measurements": {"summary": "Barriers for holes were compared with 18 photoemission values from three groups, mostly of simple oxides on GaN. A change of insulator within one group's values was 0.63 eV off, against 1.03 eV for predicting no change, but among the metal oxides alone it was hardly better than predicting no change. Barriers for electrons failed the same check (1.6 eV off, no better than no change), and oxynitrides, the interface's own dipole and the other properties are unchecked.", "properties": {"barrier for holes": {"bar": "missed, with an error in a change of 0.63 eV, where 0.5 was allowed and predicting no change gives 1.03", "least_change_taken_as_resolved": "0.65 eV"}}, "failed": {"barrier for electrons": "an error in a change of 1.63 eV, against a bar of 0.50 and 1.60 for predicting no change"}}, "known_limit": "Against 12 measured cases on GaN and SiC, ten of this method's conduction edges were within about 0.8 eV, as often high as low. MgO's was about 3 eV too low, and that of an oxide of Al and Ti 1.5 eV too high. So a change in the barrier for electrons between insulators was no better than predicting none.", "caveats": ["By our own rule, a cell is partly crystallised if its cations' strongest Bragg peak is over half a perfect crystal's. Glassy ones have 0.15 to 0.4 of it, and some lie between.", "The hybrid's gaps of these glasses can miss those of real films by about 2 eV either way. Silica's is 9.9 eV against a measured 8.9 (Afanas'ev and Stesmans, 2000), and MgO's barriers on GaN are 2.3 eV for holes and 0.1 for electrons, against a measured 1.2 and 2.8 (Supardan and colleagues, 2019)."], "quench_ps": 13.8, "partly_crystallised": false, "strongest_bragg_peak_of_the_cations": 0.193, "barriers_ev": {"electrons": 1.871, "holes": 3.279}, "r2scan_gap_at_one_k_point_ev": 2.945, "largest_force_left_ev_angstrom": 0.176, "structure_from_learned_potential": {"lattice_angstrom": [[9.228, 5.328, 0.0], [-9.228, 5.328, 0.0], [0.0, 0.0, 50.378]], "sites_fractional": [["Si", 0.997, 0.4985, 0.5441], ["Si", 0.1631, 0.8379, 0.5447], ["Si", 0.0014, 0.0083, 0.5415], ["Si", 0.163, 0.3311, 0.5434], ["Si", 0.3368, 0.6768, 0.5453], ["Si", 0.3342, 0.1707, 0.5415], ["Si", 0.4946, 0.4953, 0.5433], ["Si", 0.6667, 0.8359, 0.5445], ["Si", 0.4999, 0.9998, 0.5435], ["Si", 0.6642, 0.3361, 0.5451], ["Si", 0.8307, 0.6675, 0.5468], ["Si", 0.833, 0.1748, 0.544], ["C", 0.1647, 0.6693, 0.5331], ["C", 0.332, 0.0007, 0.5317], ["C", 0.1684, 0.1705, 0.5295], ["C", 0.33, 0.5031, 0.533], ["C", 0.5018, 0.8357, 0.5309], ["C", 0.5005, 0.3352, 0.53], ["C", 0.6635, 0.6659, 0.5328], ["C", 0.8312, 0.0049, 0.5317], ["C", 0.6649, 0.1691, 0.5318], ["C", 0.8325, 0.5026, 0.5323], ["C", 0.9963, 0.8356, 0.5321], ["C", 0.9999, 0.3353, 0.5308], ["Si", 0.1661, 0.6671, 0.4947], ["Si", 0.3329, 0.9997, 0.494], ["Si", 0.1671, 0.1675, 0.493], ["Si", 0.3326, 0.5009, 0.4945], ["Si", 0.5006, 0.8335, 0.4939], ["Si", 0.5008, 0.334, 0.4934], ["Si", 0.6662, 0.6663, 0.4947], ["Si", 0.8322, 0.0009, 0.494], ["Si", 0.6664, 0.1672, 0.4942], ["Si", 0.8329, 0.5006, 0.4947], ["Si", 0.999, 0.8329, 0.4943], ["Si", 0.9998, 0.3336, 0.4937], ["C", 0.1667, 0.5, 0.4816], ["C", 0.3333, 0.8333, 0.4816], ["C", 0.1667, 1.0, 0.4816], ["C", 0.3333, 0.3333, 0.4816], ["C", 0.5, 0.6667, 0.4816], ["C", 0.5, 0.1667, 0.4816], ["C", 0.6667, 0.5, 0.4816], ["C", 0.8333, 0.8333, 0.4816], ["C", 0.6667, 1.0, 0.4816], ["C", 0.8333, 0.3333, 0.4816], ["C", 0.0, 0.6667, 0.4816], ["C", 0.0, 0.1667, 0.4816], ["Si", 0.1667, 0.5, 0.444], ["Si", 0.3333, 0.8333, 0.444], ["Si", 0.1667, 1.0, 0.444], ["Si", 0.3333, 0.3333, 0.444], ["Si", 0.5, 0.6667, 0.444], ["Si", 0.5, 0.1667, 0.444], ["Si", 0.6667, 0.5, 0.444], ["Si", 0.8333, 0.8333, 0.444], ["Si", 0.6667, 1.0, 0.444], ["Si", 0.8333, 0.3333, 0.444], ["Si", 0.0, 0.6667, 0.444], ["Si", 0.0, 0.1667, 0.444], ["C", 0.1667, 0.6667, 0.4315], ["C", 0.3333, 0.0, 0.4315], ["C", 0.1667, 0.1667, 0.4315], ["C", 0.3333, 0.5, 0.4315], ["C", 0.5, 0.8333, 0.4315], ["C", 0.5, 0.3333, 0.4315], ["C", 0.6667, 0.6667, 0.4315], ["C", 0.8333, 0.0, 0.4315], ["C", 0.6667, 0.1667, 0.4315], ["C", 0.8333, 0.5, 0.4315], ["C", 0.0, 0.8333, 0.4315], ["C", 0.0, 0.3333, 0.4315], ["Si", 0.1667, 0.6667, 0.394], ["Si", 0.3333, 0.0, 0.394], ["Si", 0.1667, 0.1667, 0.394], ["Si", 0.3333, 0.5, 0.394], ["Si", 0.5, 0.8333, 0.394], ["Si", 0.5, 0.3333, 0.394], ["Si", 0.6667, 0.6667, 0.394], ["Si", 0.8333, 0.0, 0.394], ["Si", 0.6667, 0.1667, 0.394], ["Si", 0.8333, 0.5, 0.394], ["Si", 0.0, 0.8333, 0.394], ["Si", 0.0, 0.3333, 0.394], ["C", 1.0, 0.5, 0.3816], ["C", 0.1667, 0.8333, 0.3816], ["C", 0.0, 0.0, 0.3816], ["C", 0.1667, 0.3333, 0.3816], ["C", 0.3333, 0.6667, 0.3816], ["C", 0.3333, 0.1667, 0.3816], ["C", 0.5, 0.5, 0.3816], ["C", 0.6667, 0.8333, 0.3816], ["C", 0.5, 1.0, 0.3816], ["C", 0.6667, 0.3333, 0.3816], ["C", 0.8333, 0.6667, 0.3816], ["C", 0.8333, 0.1667, 0.3816], ["Si", 1.0, 0.5, 0.3441], ["Si", 0.1667, 0.8333, 0.3441], ["Si", 0.0, 0.0, 0.3441], ["Si", 0.1667, 0.3333, 0.3441], ["Si", 0.3333, 0.6667, 0.3441], ["Si", 0.3333, 0.1667, 0.3441], ["Si", 0.5, 0.5, 0.3441], ["Si", 0.6667, 0.8333, 0.3441], ["Si", 0.5, 1.0, 0.3441], ["Si", 0.6667, 0.3333, 0.3441], ["Si", 0.8333, 0.6667, 0.3441], ["Si", 0.8333, 0.1667, 0.3441], ["C", 0.1667, 0.6667, 0.3315], ["C", 0.3333, 0.0, 0.3315], ["C", 0.1667, 0.1667, 0.3315], ["C", 0.3333, 0.5, 0.3315], ["C", 0.5, 0.8333, 0.3315], ["C", 0.5, 0.3333, 0.3315], ["C", 0.6667, 0.6667, 0.3315], ["C", 0.8333, 0.0, 0.3315], ["C", 0.6667, 0.1667, 0.3315], ["C", 0.8333, 0.5, 0.3315], ["C", 0.0, 0.8333, 0.3315], ["C", 0.0, 0.3333, 0.3315], ["H", 0.1667, 0.6667, 0.3103], ["H", 0.3333, 0.0, 0.3103], ["H", 0.1667, 0.1667, 0.3103], ["H", 0.3333, 0.5, 0.3103], ["H", 0.5, 0.8333, 0.3103], ["H", 0.5, 0.3333, 0.3103], ["H", 0.6667, 0.6667, 0.3103], ["H", 0.8333, 0.0, 0.3103], ["H", 0.6667, 0.1667, 0.3103], ["H", 0.8333, 0.5, 0.3103], ["H", 0.0, 0.8333, 0.3103], ["H", 0.0, 0.3333, 0.3103], ["Si", 0.0039, 0.4971, 0.9997], ["Si", 0.1643, 0.8327, 0.0008], ["Si", 0.0029, 0.9941, 0.9994], ["Si", 0.165, 0.3325, 0.0006], ["Si", 0.339, 0.671, 0.001], ["Si", 0.3345, 0.1714, 0.9979], ["Si", 0.5078, 0.5039, 0.998], ["Si", 0.6604, 0.831, 0.0005], ["Si", 0.5058, 0.0054, 0.0015], ["Si", 0.6663, 0.3326, 0.9999], ["Si", 0.8283, 0.6647, 0.9996], ["Si", 0.8305, 0.1641, 0.0012], ["C", 0.1684, 0.6663, 0.0119], ["C", 0.3342, 0.0018, 0.0113], ["C", 0.1651, 0.1655, 0.0119], ["C", 0.3362, 0.5001, 0.0114], ["C", 0.5002, 0.8366, 0.0142], ["C", 0.502, 0.3358, 0.0119], ["C", 0.666, 0.6681, 0.0129], ["C", 0.8341, 0.9968, 0.0112], ["C", 0.6689, 0.17, 0.014], ["C", 0.8362, 0.4998, 0.0112], ["C", 0.9974, 0.829, 0.0133], ["C", 0.9987, 0.3309, 0.0129], ["Si", 0.1668, 0.6666, 0.0499], ["Si", 0.3335, 0.0008, 0.0495], ["Si", 0.1664, 0.1664, 0.0496], ["Si", 0.3346, 0.4999, 0.0495], ["Si", 0.5, 0.8339, 0.0507], ["Si", 0.5002, 0.3339, 0.0494], ["Si", 0.6663, 0.6667, 0.05], ["Si", 0.8337, 0.999, 0.0496], ["Si", 0.6669, 0.1676, 0.0507], ["Si", 0.8339, 0.4999, 0.0495], ["Si", 0.999, 0.8325, 0.0502], ["Si", 0.9995, 0.3329, 0.0502], ["C", 0.1667, 0.5, 0.0624], ["C", 0.3333, 0.8333, 0.0624], ["C", 0.1667, 1.0, 0.0624], ["C", 0.3333, 0.3333, 0.0624], ["C", 0.5, 0.6667, 0.0624], ["C", 0.5, 0.1667, 0.0624], ["C", 0.6667, 0.5, 0.0624], ["C", 0.8333, 0.8333, 0.0624], ["C", 0.6667, 1.0, 0.0624], ["C", 0.8333, 0.3333, 0.0624], ["C", 0.0, 0.6667, 0.0624], ["C", 0.0, 0.1667, 0.0624], ["Si", 0.1667, 0.5, 0.1], ["Si", 0.3333, 0.8333, 0.1], ["Si", 0.1667, 1.0, 0.1], ["Si", 0.3333, 0.3333, 0.1], ["Si", 0.5, 0.6667, 0.1], ["Si", 0.5, 0.1667, 0.1], ["Si", 0.6667, 0.5, 0.1], ["Si", 0.8333, 0.8333, 0.1], ["Si", 0.6667, 1.0, 0.1], ["Si", 0.8333, 0.3333, 0.1], ["Si", 0.0, 0.6667, 0.1], ["Si", 0.0, 0.1667, 0.1], ["C", 0.1667, 0.6667, 0.1125], ["C", 0.3333, 0.0, 0.1125], ["C", 0.1667, 0.1667, 0.1125], ["C", 0.3333, 0.5, 0.1125], ["C", 0.5, 0.8333, 0.1125], ["C", 0.5, 0.3333, 0.1125], ["C", 0.6667, 0.6667, 0.1125], ["C", 0.8333, 0.0, 0.1125], ["C", 0.6667, 0.1667, 0.1125], ["C", 0.8333, 0.5, 0.1125], ["C", 0.0, 0.8333, 0.1125], ["C", 0.0, 0.3333, 0.1125], ["Si", 0.1667, 0.6667, 0.1499], ["Si", 0.3333, 0.0, 0.1499], ["Si", 0.1667, 0.1667, 0.1499], ["Si", 0.3333, 0.5, 0.1499], ["Si", 0.5, 0.8333, 0.1499], ["Si", 0.5, 0.3333, 0.1499], ["Si", 0.6667, 0.6667, 0.1499], ["Si", 0.8333, 0.0, 0.1499], ["Si", 0.6667, 0.1667, 0.1499], ["Si", 0.8333, 0.5, 0.1499], ["Si", 0.0, 0.8333, 0.1499], ["Si", 0.0, 0.3333, 0.1499], ["C", 1.0, 0.5, 0.1623], ["C", 0.1667, 0.8333, 0.1623], ["C", 0.0, 0.0, 0.1623], ["C", 0.1667, 0.3333, 0.1623], ["C", 0.3333, 0.6667, 0.1623], ["C", 0.3333, 0.1667, 0.1623], ["C", 0.5, 0.5, 0.1623], ["C", 0.6667, 0.8333, 0.1623], ["C", 0.5, 1.0, 0.1623], ["C", 0.6667, 0.3333, 0.1623], ["C", 0.8333, 0.6667, 0.1623], ["C", 0.8333, 0.1667, 0.1623], ["Si", 1.0, 0.5, 0.1999], ["Si", 0.1667, 0.8333, 0.1999], ["Si", 0.0, 0.0, 0.1999], ["Si", 0.1667, 0.3333, 0.1999], ["Si", 0.3333, 0.6667, 0.1999], ["Si", 0.3333, 0.1667, 0.1999], ["Si", 0.5, 0.5, 0.1999], ["Si", 0.6667, 0.8333, 0.1999], ["Si", 0.5, 1.0, 0.1999], ["Si", 0.6667, 0.3333, 0.1999], ["Si", 0.8333, 0.6667, 0.1999], ["Si", 0.8333, 0.1667, 0.1999], ["C", 0.1667, 0.6667, 0.2124], ["C", 0.3333, 0.0, 0.2124], ["C", 0.1667, 0.1667, 0.2124], ["C", 0.3333, 0.5, 0.2124], ["C", 0.5, 0.8333, 0.2124], ["C", 0.5, 0.3333, 0.2124], ["C", 0.6667, 0.6667, 0.2124], ["C", 0.8333, 0.0, 0.2124], ["C", 0.6667, 0.1667, 0.2124], ["C", 0.8333, 0.5, 0.2124], ["C", 0.0, 0.8333, 0.2124], ["C", 0.0, 0.3333, 0.2124], ["H", 0.1667, 0.6667, 0.2337], ["H", 0.3333, 0.0, 0.2337], ["H", 0.1667, 0.1667, 0.2337], ["H", 0.3333, 0.5, 0.2337], ["H", 0.5, 0.8333, 0.2337], ["H", 0.5, 0.3333, 0.2337], ["H", 0.6667, 0.6667, 0.2337], ["H", 0.8333, 0.0, 0.2337], ["H", 0.6667, 0.1667, 0.2337], ["H", 0.8333, 0.5, 0.2337], ["H", 0.0, 0.8333, 0.2337], ["H", 0.0, 0.3333, 0.2337], ["O", 0.7925, 0.7397, 0.7815], ["O", 0.1534, 0.0073, 0.7309], ["O", 0.3301, 0.1848, 0.9667], ["O", 0.1486, 0.9157, 0.6225], ["O", 0.3012, 0.7491, 0.8988], ["O", 0.3608, 0.6912, 0.9685], ["B", 0.087, 0.9244, 0.861], ["Ca", 0.0666, 0.6235, 0.9236], ["O", 0.439, 0.9943, 0.9099], ["B", 0.2014, 0.1812, 0.8037], ["B", 0.8311, 0.7145, 0.7559], ["O", 0.0694, 0.1477, 0.6147], ["B", 0.6096, 0.8258, 0.8687], ["O", 0.5942, 0.0342, 0.7288], ["O", 0.4356, 0.1072, 0.6495], ["O", 0.3228, 0.861, 0.6091], ["B", 0.4134, 0.8568, 0.9138], ["O", 0.9563, 0.7112, 0.7549], ["O", 0.1711, 0.2606, 0.8182], ["O", 0.0157, 0.969, 0.9671], ["B", 0.4285, 0.7048, 0.6884], ["O", 0.6615, 0.3185, 0.9675], ["O", 0.966, 0.5387, 0.647], ["B", 0.2857, 0.0647, 0.7347], ["O", 0.8429, 0.2072, 0.5768], ["O", 0.2162, 0.6083, 0.8593], ["O", 0.6754, 0.4797, 0.9334], ["O", 0.5762, 0.4919, 0.6579], ["O", 0.6241, 0.825, 0.9685], ["B", 0.5009, 0.0659, 0.7198], ["O", 0.6869, 0.7001, 0.9309], ["Ca", 0.2623, 0.4177, 0.8531], ["O", 0.134, 0.4517, 0.9283], ["O", 0.3393, 0.1882, 0.574], ["O", 0.0964, 0.7325, 0.6779], ["B", 0.6288, 0.4039, 0.6606], ["Ca", 0.2921, 0.2997, 0.9344], ["Ca", 0.6424, 0.5428, 0.6113], ["O", 0.8083, 0.154, 0.9688], ["O", 0.8281, 0.6719, 0.5787], ["O", 0.4951, 0.9847, 0.5758], ["B", 0.1735, 0.1457, 0.8874], ["O", 0.7487, 0.5678, 0.8451], ["B", 0.0784, 0.1693, 0.589], ["B", 0.4265, 0.8461, 0.5923], ["O", 0.8634, 0.3376, 0.6158], ["O", 0.7098, 0.3901, 0.6388], ["O", 0.2665, 0.2883, 0.888], ["B", 0.3244, 0.7124, 0.8731], ["O", 0.7034, 0.7772, 0.6206], ["Ca", 0.6681, 0.8817, 0.737], ["O", 0.1471, 0.3023, 0.5758], ["B", 0.7914, 0.8697, 0.7883], ["O", 0.4224, 0.1128, 0.7372], ["B", 0.7338, 0.7808, 0.9088], ["B", 0.9722, 0.3786, 0.8772], ["O", 0.4635, 0.7901, 0.8622], ["B", 0.5466, 0.1152, 0.9221], ["Ca", 0.5267, 0.7711, 0.8166], ["B", 0.6767, 0.1004, 0.9567], ["Ca", 0.6776, 0.6588, 0.6897], ["O", 0.5355, 0.5235, 0.9658], ["B", 0.631, 0.5626, 0.8407], ["O", 0.5332, 0.2335, 0.9259], ["B", 0.0594, 0.8797, 0.9554], ["O", 0.6545, 0.3333, 0.5769], ["Ca", 0.5667, 0.169, 0.6091], ["O", 0.1527, 0.8522, 0.577], ["B", 0.4148, 0.3184, 0.5876], ["B", 0.9664, 0.0135, 0.6836], ["B", 0.1044, 0.4261, 0.9536], ["Ca", 0.0468, 0.8552, 0.793], ["B", 0.6252, 0.3465, 0.9429], ["O", 0.5415, 0.0244, 0.9693], ["O", 0.9103, 0.9707, 0.8009], ["O", 0.4367, 0.3126, 0.6134], ["Ca", 0.9889, 0.6362, 0.8516], ["O", 0.7051, 0.9001, 0.8496], ["O", 0.0713, 0.8644, 0.8374], ["O", 0.0893, 0.0965, 0.6743], ["O", 0.0597, 0.8448, 0.884], ["Ca", 0.9328, 0.0736, 0.8397], ["O", 0.6719, 0.8781, 0.7819], ["B", 0.4927, 0.778, 0.9561], ["O", 0.062, 0.6358, 0.8082], ["O", 0.6234, 0.7656, 0.8914], ["Ca", 0.9945, 0.7814, 0.7134], ["O", 0.3576, 0.7125, 0.5768], ["O", 0.0323, 0.8316, 0.93], ["O", 0.6817, 0.8437, 0.5767], ["O", 0.4878, 0.8222, 0.931], ["O", 0.1529, 0.344, 0.9679], ["O", 0.8471, 0.9179, 0.6936], ["O", 0.4728, 0.4573, 0.5758], ["O", 0.1401, 0.8276, 0.9684], ["Ca", 0.9333, 0.8757, 0.6059], ["Ca", 0.2939, 0.8559, 0.6544], ["B", 0.494, 0.1534, 0.6738], ["O", 0.0285, 0.4877, 0.967], ["B", 0.9675, 0.6246, 0.6692], ["O", 0.3082, 0.6715, 0.7976], ["O", 0.9831, 0.4711, 0.5768], ["O", 0.8439, 0.6011, 0.6811], ["O", 0.3637, 0.7016, 0.6678], ["O", 0.8081, 0.6568, 0.9677], ["B", 0.8535, 0.4277, 0.6346], ["B", 0.6375, 0.8234, 0.6036], ["B", 0.0158, 0.9056, 0.9072], ["O", 0.7602, 0.7189, 0.7336], ["O", 0.8725, 0.8795, 0.9019], ["O", 0.013, 0.0401, 0.5735], ["O", 0.4507, 0.0476, 0.6933], ["O", 0.5045, 0.7077, 0.708], ["O", 0.23, 0.1004, 0.79], ["O", 0.1212, 0.0641, 0.91], ["B", 0.1841, 0.6499, 0.8029], ["O", 0.5862, 0.2963, 0.6801], ["O", 0.5329, 0.8541, 0.6109], ["Ca", 0.2448, 0.1583, 0.6393], ["O", 0.9408, 0.4685, 0.8872], ["B", 0.8982, 0.3415, 0.5893], ["B", 0.2075, 0.8774, 0.6024], ["B", 0.6829, 0.5976, 0.9492], ["O", 0.5106, 0.5575, 0.8361], ["O", 0.6737, 0.1208, 0.93], ["O", 0.1234, 0.0709, 0.863], ["O", 0.9972, 0.2922, 0.8642]]}, "structure_after_r2scan": {"lattice_angstrom": [[9.228, 5.328, 0.0], [-9.228, 5.328, 0.0], [0.0, 0.0, 50.378]], "sites_fractional": [["Si", 0.9986, 0.4964, 0.5437], ["Si", 0.164, 0.8352, 0.5446], ["Si", 0.0023, 0.0061, 0.5416], ["Si", 0.1636, 0.3287, 0.5434], ["Si", 0.3375, 0.6726, 0.5447], ["Si", 0.3351, 0.1688, 0.5417], ["Si", 0.4963, 0.4932, 0.5438], ["Si", 0.667, 0.8333, 0.5445], ["Si", 0.4991, 0.9959, 0.5436], ["Si", 0.6668, 0.3349, 0.5447], ["Si", 0.8332, 0.6667, 0.5464], ["Si", 0.8337, 0.1713, 0.5433], ["C", 0.166, 0.6673, 0.533], ["C", 0.3328, 0.9991, 0.5318], ["C", 0.1693, 0.1684, 0.5297], ["C", 0.3313, 0.5002, 0.5331], ["C", 0.5025, 0.8336, 0.5308], ["C", 0.5016, 0.3335, 0.5302], ["C", 0.6644, 0.6641, 0.533], ["C", 0.8317, 0.0018, 0.5317], ["C", 0.6646, 0.166, 0.532], ["C", 0.8344, 0.5015, 0.5322], ["C", 0.998, 0.8345, 0.532], ["C", 0.0009, 0.3332, 0.5305], ["Si", 0.1663, 0.6667, 0.4946], ["Si", 0.3331, 0.9996, 0.4941], ["Si", 0.1673, 0.1672, 0.4931], ["Si", 0.3329, 0.5002, 0.4946], ["Si", 0.5008, 0.8333, 0.4939], ["Si", 0.5009, 0.3336, 0.4935], ["Si", 0.6661, 0.6658, 0.4947], ["Si", 0.8322, 0.0002, 0.494], ["Si", 0.6661, 0.1664, 0.4943], ["Si", 0.8333, 0.5005, 0.4946], ["Si", 0.9993, 0.8328, 0.4943], ["Si", 0.0002, 0.3332, 0.4936], ["C", 0.1667, 0.5, 0.4816], ["C", 0.3333, 0.8333, 0.4816], ["C", 0.1667, 1.0, 0.4816], ["C", 0.3333, 0.3333, 0.4816], ["C", 0.5, 0.6667, 0.4816], ["C", 0.5, 0.1667, 0.4816], ["C", 0.6667, 0.5, 0.4816], ["C", 0.8333, 0.8333, 0.4816], ["C", 0.6667, 1.0, 0.4816], ["C", 0.8333, 0.3333, 0.4816], ["C", 0.0, 0.6667, 0.4816], ["C", 0.0, 0.1667, 0.4816], ["Si", 0.1667, 0.5, 0.444], ["Si", 0.3333, 0.8333, 0.444], ["Si", 0.1667, 1.0, 0.444], ["Si", 0.3333, 0.3333, 0.444], ["Si", 0.5, 0.6667, 0.444], ["Si", 0.5, 0.1667, 0.444], ["Si", 0.6667, 0.5, 0.444], ["Si", 0.8333, 0.8333, 0.444], ["Si", 0.6667, 1.0, 0.444], ["Si", 0.8333, 0.3333, 0.444], ["Si", 0.0, 0.6667, 0.444], ["Si", 0.0, 0.1667, 0.444], ["C", 0.1667, 0.6667, 0.4315], ["C", 0.3333, 0.0, 0.4315], ["C", 0.1667, 0.1667, 0.4315], ["C", 0.3333, 0.5, 0.4315], ["C", 0.5, 0.8333, 0.4315], ["C", 0.5, 0.3333, 0.4315], ["C", 0.6667, 0.6667, 0.4315], ["C", 0.8333, 0.0, 0.4315], ["C", 0.6667, 0.1667, 0.4315], ["C", 0.8333, 0.5, 0.4315], ["C", 0.0, 0.8333, 0.4315], ["C", 0.0, 0.3333, 0.4315], ["Si", 0.1667, 0.6667, 0.394], ["Si", 0.3333, 0.0, 0.394], ["Si", 0.1667, 0.1667, 0.394], ["Si", 0.3333, 0.5, 0.394], ["Si", 0.5, 0.8333, 0.394], ["Si", 0.5, 0.3333, 0.394], ["Si", 0.6667, 0.6667, 0.394], ["Si", 0.8333, 0.0, 0.394], ["Si", 0.6667, 0.1667, 0.394], ["Si", 0.8333, 0.5, 0.394], ["Si", 0.0, 0.8333, 0.394], ["Si", 0.0, 0.3333, 0.394], ["C", 1.0, 0.5, 0.3816], ["C", 0.1667, 0.8333, 0.3816], ["C", 0.0, 0.0, 0.3816], ["C", 0.1667, 0.3333, 0.3816], ["C", 0.3333, 0.6667, 0.3816], ["C", 0.3333, 0.1667, 0.3816], ["C", 0.5, 0.5, 0.3816], ["C", 0.6667, 0.8333, 0.3816], ["C", 0.5, 1.0, 0.3816], ["C", 0.6667, 0.3333, 0.3816], ["C", 0.8333, 0.6667, 0.3816], ["C", 0.8333, 0.1667, 0.3816], ["Si", 1.0, 0.5, 0.3441], ["Si", 0.1667, 0.8333, 0.3441], ["Si", 0.0, 0.0, 0.3441], ["Si", 0.1667, 0.3333, 0.3441], ["Si", 0.3333, 0.6667, 0.3441], ["Si", 0.3333, 0.1667, 0.3441], ["Si", 0.5, 0.5, 0.3441], ["Si", 0.6667, 0.8333, 0.3441], ["Si", 0.5, 1.0, 0.3441], ["Si", 0.6667, 0.3333, 0.3441], ["Si", 0.8333, 0.6667, 0.3441], ["Si", 0.8333, 0.1667, 0.3441], ["C", 0.1667, 0.6667, 0.3315], ["C", 0.3333, 0.0, 0.3315], ["C", 0.1667, 0.1667, 0.3315], ["C", 0.3333, 0.5, 0.3315], ["C", 0.5, 0.8333, 0.3315], ["C", 0.5, 0.3333, 0.3315], ["C", 0.6667, 0.6667, 0.3315], ["C", 0.8333, 0.0, 0.3315], ["C", 0.6667, 0.1667, 0.3315], ["C", 0.8333, 0.5, 0.3315], ["C", 0.0, 0.8333, 0.3315], ["C", 0.0, 0.3333, 0.3315], ["H", 0.1667, 0.6667, 0.3103], ["H", 0.3333, 0.0, 0.3103], ["H", 0.1667, 0.1667, 0.3103], ["H", 0.3333, 0.5, 0.3103], ["H", 0.5, 0.8333, 0.3103], ["H", 0.5, 0.3333, 0.3103], ["H", 0.6667, 0.6667, 0.3103], ["H", 0.8333, 0.0, 0.3103], ["H", 0.6667, 0.1667, 0.3103], ["H", 0.8333, 0.5, 0.3103], ["H", 0.0, 0.8333, 0.3103], ["H", 0.0, 0.3333, 0.3103], ["Si", 0.0019, 0.4962, 0.0003], ["Si", 0.1626, 0.8324, 0.0004], ["Si", 0.0014, 0.9947, 0.9998], ["Si", 0.1641, 0.3327, 0.0007], ["Si", 0.3373, 0.6703, 0.001], ["Si", 0.333, 0.1716, 0.9976], ["Si", 0.5091, 0.5042, 0.9981], ["Si", 0.6593, 0.8301, 0.0005], ["Si", 0.5045, 0.0046, 0.0014], ["Si", 0.6652, 0.3319, 0.0001], ["Si", 0.8297, 0.6642, 0.0006], ["Si", 0.8294, 0.1635, 0.0012], ["C", 0.1671, 0.6664, 0.0118], ["C", 0.3329, 0.0013, 0.0108], ["C", 0.1644, 0.1658, 0.0119], ["C", 0.3361, 0.5001, 0.0111], ["C", 0.4991, 0.8359, 0.0141], ["C", 0.5009, 0.335, 0.0118], ["C", 0.6665, 0.6685, 0.013], ["C", 0.8327, 0.9966, 0.0111], ["C", 0.6679, 0.1694, 0.0139], ["C", 0.8349, 0.4983, 0.0117], ["C", 0.9976, 0.8299, 0.0134], ["C", 0.9976, 0.33, 0.0131], ["Si", 0.1667, 0.6669, 0.0499], ["Si", 0.3333, 0.0005, 0.0493], ["Si", 0.1663, 0.1664, 0.0496], ["Si", 0.3347, 0.4998, 0.0494], ["Si", 0.4997, 0.8337, 0.0507], ["Si", 0.4999, 0.3337, 0.0494], ["Si", 0.6663, 0.6668, 0.0501], ["Si", 0.8334, 0.9989, 0.0496], ["Si", 0.6668, 0.1675, 0.0506], ["Si", 0.8336, 0.4994, 0.0497], ["Si", 0.9992, 0.8326, 0.0503], ["Si", 0.999, 0.3324, 0.0503], ["C", 0.1667, 0.5, 0.0624], ["C", 0.3333, 0.8333, 0.0624], ["C", 0.1667, 1.0, 0.0624], ["C", 0.3333, 0.3333, 0.0624], ["C", 0.5, 0.6667, 0.0624], ["C", 0.5, 0.1667, 0.0624], ["C", 0.6667, 0.5, 0.0624], ["C", 0.8333, 0.8333, 0.0624], ["C", 0.6667, 1.0, 0.0624], ["C", 0.8333, 0.3333, 0.0624], ["C", 0.0, 0.6667, 0.0624], ["C", 0.0, 0.1667, 0.0624], ["Si", 0.1667, 0.5, 0.1], ["Si", 0.3333, 0.8333, 0.1], ["Si", 0.1667, 1.0, 0.1], ["Si", 0.3333, 0.3333, 0.1], ["Si", 0.5, 0.6667, 0.1], ["Si", 0.5, 0.1667, 0.1], ["Si", 0.6667, 0.5, 0.1], ["Si", 0.8333, 0.8333, 0.1], ["Si", 0.6667, 1.0, 0.1], ["Si", 0.8333, 0.3333, 0.1], ["Si", 0.0, 0.6667, 0.1], ["Si", 0.0, 0.1667, 0.1], ["C", 0.1667, 0.6667, 0.1125], ["C", 0.3333, 0.0, 0.1125], ["C", 0.1667, 0.1667, 0.1125], ["C", 0.3333, 0.5, 0.1125], ["C", 0.5, 0.8333, 0.1125], ["C", 0.5, 0.3333, 0.1125], ["C", 0.6667, 0.6667, 0.1125], ["C", 0.8333, 0.0, 0.1125], ["C", 0.6667, 0.1667, 0.1125], ["C", 0.8333, 0.5, 0.1125], ["C", 0.0, 0.8333, 0.1125], ["C", 0.0, 0.3333, 0.1125], ["Si", 0.1667, 0.6667, 0.1499], ["Si", 0.3333, 0.0, 0.1499], ["Si", 0.1667, 0.1667, 0.1499], ["Si", 0.3333, 0.5, 0.1499], ["Si", 0.5, 0.8333, 0.1499], ["Si", 0.5, 0.3333, 0.1499], ["Si", 0.6667, 0.6667, 0.1499], ["Si", 0.8333, 0.0, 0.1499], ["Si", 0.6667, 0.1667, 0.1499], ["Si", 0.8333, 0.5, 0.1499], ["Si", 0.0, 0.8333, 0.1499], ["Si", 0.0, 0.3333, 0.1499], ["C", 1.0, 0.5, 0.1623], ["C", 0.1667, 0.8333, 0.1623], ["C", 0.0, 0.0, 0.1623], ["C", 0.1667, 0.3333, 0.1623], ["C", 0.3333, 0.6667, 0.1623], ["C", 0.3333, 0.1667, 0.1623], ["C", 0.5, 0.5, 0.1623], ["C", 0.6667, 0.8333, 0.1623], ["C", 0.5, 1.0, 0.1623], ["C", 0.6667, 0.3333, 0.1623], ["C", 0.8333, 0.6667, 0.1623], ["C", 0.8333, 0.1667, 0.1623], ["Si", 1.0, 0.5, 0.1999], ["Si", 0.1667, 0.8333, 0.1999], ["Si", 0.0, 0.0, 0.1999], ["Si", 0.1667, 0.3333, 0.1999], ["Si", 0.3333, 0.6667, 0.1999], ["Si", 0.3333, 0.1667, 0.1999], ["Si", 0.5, 0.5, 0.1999], ["Si", 0.6667, 0.8333, 0.1999], ["Si", 0.5, 1.0, 0.1999], ["Si", 0.6667, 0.3333, 0.1999], ["Si", 0.8333, 0.6667, 0.1999], ["Si", 0.8333, 0.1667, 0.1999], ["C", 0.1667, 0.6667, 0.2124], ["C", 0.3333, 0.0, 0.2124], ["C", 0.1667, 0.1667, 0.2124], ["C", 0.3333, 0.5, 0.2124], ["C", 0.5, 0.8333, 0.2124], ["C", 0.5, 0.3333, 0.2124], ["C", 0.6667, 0.6667, 0.2124], ["C", 0.8333, 0.0, 0.2124], ["C", 0.6667, 0.1667, 0.2124], ["C", 0.8333, 0.5, 0.2124], ["C", 0.0, 0.8333, 0.2124], ["C", 0.0, 0.3333, 0.2124], ["H", 0.1667, 0.6667, 0.2337], ["H", 0.3333, 0.0, 0.2337], ["H", 0.1667, 0.1667, 0.2337], ["H", 0.3333, 0.5, 0.2337], ["H", 0.5, 0.8333, 0.2337], ["H", 0.5, 0.3333, 0.2337], ["H", 0.6667, 0.6667, 0.2337], ["H", 0.8333, 0.0, 0.2337], ["H", 0.6667, 0.1667, 0.2337], ["H", 0.8333, 0.5, 0.2337], ["H", 0.0, 0.8333, 0.2337], ["H", 0.0, 0.3333, 0.2337], ["O", 0.829, 0.7772, 0.776], ["O", 0.242, 0.0206, 0.7196], ["O", 0.3266, 0.1861, 0.9664], ["O", 0.1468, 0.9045, 0.6222], ["O", 0.2719, 0.7437, 0.9045], ["O", 0.3574, 0.6908, 0.9684], ["B", 0.1107, 0.9102, 0.8619], ["Ca", 0.0291, 0.6074, 0.9279], ["O", 0.4269, 0.9922, 0.912], ["B", 0.1345, 0.1608, 0.8099], ["B", 0.8959, 0.756, 0.7531], ["O", 0.0906, 0.1452, 0.6147], ["B", 0.5687, 0.7938, 0.8747], ["O", 0.6229, 0.9538, 0.7254], ["O", 0.4683, 0.0831, 0.6474], ["O", 0.3139, 0.8373, 0.609], ["B", 0.3967, 0.8535, 0.9167], ["O", 0.0258, 0.7665, 0.7559], ["O", 0.0949, 0.2298, 0.8251], ["O", 0.0123, 0.971, 0.9672], ["B", 0.4533, 0.6404, 0.6936], ["O", 0.6598, 0.3173, 0.9675], ["O", 0.0044, 0.5258, 0.6465], ["B", 0.3681, 0.0589, 0.7255], ["O", 0.8443, 0.2011, 0.5762], ["O", 0.1645, 0.5839, 0.8675], ["O", 0.6864, 0.4843, 0.9336], ["O", 0.6181, 0.4867, 0.6589], ["O", 0.6205, 0.8217, 0.9685], ["B", 0.5627, 0.02, 0.7146], ["O", 0.7105, 0.712, 0.933], ["Ca", 0.2304, 0.4133, 0.855], ["O", 0.113, 0.4371, 0.928], ["O", 0.343, 0.1873, 0.5744], ["O", 0.1517, 0.7276, 0.675], ["B", 0.6607, 0.3904, 0.6599], ["Ca", 0.2625, 0.2779, 0.934], ["Ca", 0.6629, 0.5342, 0.6102], ["O", 0.807, 0.1535, 0.9686], ["O", 0.8346, 0.6727, 0.5784], ["O", 0.4926, 0.9757, 0.5763], ["B", 0.1788, 0.1364, 0.8855], ["O", 0.728, 0.5561, 0.8474], ["B", 0.0886, 0.1673, 0.5891], ["B", 0.4225, 0.8336, 0.592], ["O", 0.8936, 0.3279, 0.6155], ["O", 0.745, 0.3853, 0.6381], ["O", 0.2611, 0.2798, 0.8865], ["B", 0.2803, 0.6828, 0.8805], ["O", 0.7026, 0.7652, 0.6202], ["Ca", 0.6543, 0.7931, 0.746], ["O", 0.1479, 0.2996, 0.5759], ["B", 0.784, 0.8395, 0.7967], ["O", 0.4968, 0.0855, 0.7313], ["B", 0.7296, 0.7735, 0.9094], ["B", 0.9376, 0.352, 0.8857], ["O", 0.417, 0.7305, 0.8695], ["B", 0.5422, 0.1145, 0.9227], ["Ca", 0.4935, 0.7567, 0.8235], ["B", 0.6751, 0.0993, 0.9566], ["Ca", 0.7372, 0.667, 0.687], ["O", 0.5448, 0.5263, 0.966], ["B", 0.6082, 0.548, 0.8439], ["O", 0.5349, 0.2369, 0.9257], ["B", 0.0497, 0.8776, 0.9554], ["O", 0.6626, 0.3352, 0.5767], ["Ca", 0.599, 0.1673, 0.6072], ["O", 0.1541, 0.8459, 0.5768], ["B", 0.4288, 0.3157, 0.5878], ["B", 0.0413, 0.0254, 0.679], ["B", 0.0931, 0.4184, 0.9537], ["Ca", 0.0511, 0.8453, 0.7994], ["B", 0.6276, 0.3486, 0.9428], ["O", 0.5405, 0.0224, 0.9692], ["O", 0.874, 0.8975, 0.8174], ["O", 0.4604, 0.3073, 0.6132], ["Ca", 0.9624, 0.6116, 0.8566], ["O", 0.6528, 0.8924, 0.8567], ["O", 0.1245, 0.8431, 0.841], ["O", 0.1509, 0.1446, 0.6742], ["O", 0.045, 0.8304, 0.8845], ["Ca", 0.8939, 0.03, 0.8549], ["O", 0.6534, 0.8283, 0.7916], ["B", 0.4897, 0.7774, 0.9563], ["O", 0.0232, 0.5938, 0.8117], ["O", 0.6057, 0.732, 0.8942], ["Ca", 0.0541, 0.7864, 0.7103], ["O", 0.3616, 0.7032, 0.5764], ["O", 0.0161, 0.8295, 0.93], ["O", 0.6807, 0.8416, 0.577], ["O", 0.4844, 0.822, 0.9311], ["O", 0.1477, 0.3416, 0.9679], ["O", 0.9373, 0.899, 0.6836], ["O", 0.4805, 0.455, 0.5765], ["O", 0.1319, 0.8246, 0.9678], ["Ca", 0.938, 0.8765, 0.6059], ["Ca", 0.3601, 0.8235, 0.6524], ["B", 0.5404, 0.1319, 0.6705], ["O", 0.0221, 0.4836, 0.9675], ["B", 0.0179, 0.6185, 0.6684], ["O", 0.2627, 0.6001, 0.8104], ["O", 0.9892, 0.4672, 0.5763], ["O", 0.8996, 0.5965, 0.6822], ["O", 0.3949, 0.6582, 0.6739], ["O", 0.8164, 0.6545, 0.9686], ["B", 0.888, 0.4194, 0.6343], ["B", 0.636, 0.8123, 0.6036], ["B", 0.0057, 0.9001, 0.9064], ["O", 0.8237, 0.7355, 0.7299], ["O", 0.8622, 0.8791, 0.8992], ["O", 0.0145, 0.038, 0.5736], ["O", 0.5356, 0.0256, 0.6877], ["O", 0.5269, 0.6302, 0.7125], ["O", 0.1736, 0.0926, 0.795], ["O", 0.1118, 0.0572, 0.908], ["B", 0.1416, 0.5948, 0.8108], ["O", 0.6157, 0.2752, 0.6778], ["O", 0.5292, 0.8415, 0.6116], ["Ca", 0.2701, 0.143, 0.6372], ["O", 0.8991, 0.4422, 0.8929], ["B", 0.9142, 0.336, 0.5885], ["B", 0.2035, 0.8625, 0.6027], ["B", 0.6903, 0.5984, 0.9503], ["O", 0.4887, 0.5442, 0.8393], ["O", 0.6696, 0.1189, 0.9299], ["O", 0.1467, 0.0566, 0.8616], ["O", 0.9664, 0.2639, 0.8742]]}, "definitions": "The barrier for holes is the channel's valence edge less the insulator's, and that for electrons is the insulator's conduction edge less the channel's. By our own rule, the glass's valence edge passes over one filled level for every 20 anions, which in oxides usually puts it 0.2 to 0.7 eV under the highest, and with nitrogen can put it further. Its conduction edge passes over up to as many empty levels that are spread over fewer than ten atoms.", "run_times": ["r²SCAN and HSE06 on the channel's crystal (8 atoms): 8 s on 16 vCPUs (Intel Xeon).", "melt, quench and vibrations of the glass with PET-MAD, 6 runs (127 atoms): 3,410 to 4,682 s each on 4 vCPUs (AMD EPYC).", "r²SCAN relaxation of the glass in the DFT code, 6 runs (127 atoms): 253 to 1,077 s each on 16 vCPUs (AMD EPYC, Intel Xeon).", "levels of the glass in the DFT code, once with HSE06 and twice with dielectric-dependent PBE0, 6 runs (127 atoms): 277 to 637 s each on 16 vCPUs (AMD EPYC, Intel Xeon).", "melt and quench of the insulator on the channel with PET-MAD, 10 runs (295 atoms): 788 to 1,996 s each on 16 vCPUs (AMD EPYC, Intel Xeon).", "r²SCAN relaxation of the stack in the DFT code, 10 runs (391 atoms): 202 to 588 s each on 16 vCPUs (AMD EPYC, Intel Xeon)."]}